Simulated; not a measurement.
{"formula": "NaNpI6", "space_group": "R-3", "property": "effective masses", "method": {"name": "r²SCAN+rVV10 without spin–orbit coupling or phonons, as the bare bands' conductivity masses, averaged over each edge's carriers at 300 K", "program": "The DFT code and BoltzTraP2 26.3.1"}, "notes": ["A carrier's mass is the harmonic mean over directions.", "The distance to the next band is the least at one k-point, among the states within 0.1 eV of the edge.", "The masses are averaged over magnetic domains.", "The moments are held in their order, which a real crystal may have lost at 300 K. Another order, even of nearly the same energy, can halve or double a heavy mass.", "In reality an actinide's 5f bands are much changed by spin–orbit coupling and by correlation, which are left out, so the figures for any edge that is made of them are only a rough guide.", "The remaining notes are on the crystal's structure and ground state.", "A partly filled 5f shell has several states in r²SCAN, and a calculation can end in one that is up to 0.1 eV per atom above the lowest, with another gap and another ranking of the magnetic orders.", "The ground state's moments on neptunium are the spins alone, without the orbital moments that spin–orbit coupling brings. The real moments on neptunium, and their order, may be quite different, or they may vanish.", "r²SCAN puts the filled 5f levels of neptunium too high and the empty ones too low, so the real gap may be much wider than r²SCAN's, as it was by 1.5 to 2 eV in our tests of three dioxides.", "r²SCAN+rVV10 can choose the wrong magnetic order, or give one to a crystal that really has none."], "caution": "Some of these results are doubtful; see the notes after them.", "structure": {"cell": {"a": 7.379, "c": 20.871}, "sites": [["Na", "3a", 0, 0, 0], ["Np", "3b", 0, 0, 0.5], ["I", "18f", 0.0233, 0.3345, 0.4185]], "relaxed_in": "r²SCAN+rVV10", "starting_structure": "a calculated one from the Alexandria database"}, "values": {"electron_mass_mₑ": 3.6, "electron_masses_by_direction_mₑ": {"in the ab plane": 2.7, "along c": 11}, "electron_density_of_states_mass_mₑ": 5.0, "effective_density_of_conduction_states_at_300_K_per_cm3": 2.8e+20, "distance_to_the_next_conduction_band_of_its_spin_eV": 0.01, "hole_mass_mₑ": 9.3, "hole_masses_by_direction_mₑ": {"in the ab plane": 11, "along c": 6.9}, "hole_density_of_states_mass_mₑ": 11, "effective_density_of_valence_states_at_300_K_per_cm3": 8.8e+20, "distance_to_the_next_valence_band_of_its_spin_eV": 0.0}, "ground_state": {"method": "r²SCAN+rVV10", "program": "dft", "energy_above_hull_meV_per_atom": 103, "magnetic_order": "antiferromagnetic"}, "notes_on_the_results": {"notes": ["The magnetic cell is twice as large as the crystal's primitive cell. That folds the bands, so the next band can be the same one, brought from another wavevector.", "A check of the slopes at some points suggests that the interpolation makes the holes about 8% too heavy."], "on_the_method": {"known_error": "We have no test on magnets or on bands as narrow as its electrons' and holes', whose masses depend strongly on the functional, and whose real carriers often hop as small polarons."}}, "run_times": {"this_property": ["r²SCAN+rVV10 single point with band energies, 6 runs (16 atoms, 200 k-points, spin-polarised): from 5.7 min (bands at 1 k-point) to 14 min (bands at 320 k-points) on 16 vCPUs (Intel Xeon), summing to 56 min.", "BoltzTraP2, band interpolation and Boltzmann transport (16 atoms, 24 bands, 567 irreducible k-points): 7 s on 4 vCPUs (Intel Xeon).", "Together these used 15 vCPU-hours."]}}